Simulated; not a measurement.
{"material": "amorphous SiO₂/largely crystalline HfO₂ with an oxide layer of 75% Mo and 25% In", "family": "dipole layers between amorphous silica and largely crystalline hafnia", "design": {"dopant": "Mo", "codopant": "In", "share": 25}, "added_cations_1e14_per_cm2": {"In": 1.81, "Mo": 5.44}, "method": "Learned potentials made this structure. NEP89 quenched the two films, and PET-MAD relaxed them, and then, with every mass set to 25 u, melted the middle of the stack at 5000 K, held it at 3200 K for 4.5 ps, cooled it to 1400 K in 9 ps and then to 100 K, and relaxed it. r²SCAN at 500 eV (PAW, Γ point, dipole correction) then relaxed it for up to 12 steps, towards 0.12 eV/Å. Atoms tagged 0 stayed where the potentials put them, and those tagged 2 moved as one body. The undoped stacks' and crystalline oxides' values were calculated beforehand in the DFT code, with the same PAW files. A threshold shift is the vacuum step of a blank, which is the same stack with a layer of HfO₂, less this stack's.", "check_against_measurements": "This method missed its check: for six elements, differences between mean shifts were 0.32 V off, where 0.25 was allowed and predicting no change gives 0.44. That supports a large change's direction, and not its size. The other quantities are unchecked. No measured shift was compared for In. No measured shift was compared for Mo.", "limits": "There is no silicon channel, gate metal or fixed charge, and the layer was put at the interface by hand. The potentials have no explicit long-range electrostatics. PET-MAD's energies favour large dipoles more than r²SCAN's do, so it probably exaggerates differences between layers. The slab's free faces can set its gap. The melt's height is fixed by an assumed volume for each oxide, which the added thickness mostly repeats.", "note": "This is one small glass. Its step scatters from glass to glass by 0.6 to 1.2 V, depending on the layer, so only the mean of many is a prediction. A state's shares are as the DFT code divides it among the atoms, and another division would give other shares.", "zero_of_the_shifts": "The blank only adds HfO₂ to HfO₂, which should shift nothing, yet its vacuum step lies 0.26 ± 0.05 V from that of the stack with no layer, for an unknown cause. So the zero of these shifts is unsure by about that much, and those from the blank were mostly more negative than the measured ones.", "threshold_shift_of_all_cells_V": {"mean": -0.289, "standard_error": 0.073, "cells": 125, "mean_from_the_stack_with_no_layer": -0.028}, "r2SCAN": {"vacuum_step_hafnia_less_silica_eV": -0.6, "slab_gap_eV": 2.065, "highest_filled_state_shares": {"Si": 0.0, "O": 0.96, "Hf": 0.04, "Mo": 0.0, "In": 0.0}, "lowest_empty_state_shares": {"Si": 0.02, "O": 0.36, "Hf": 0.01, "Mo": 0.62, "In": 0.0}, "threshold_shift_V": -0.648, "largest_force_left_eV_per_angstrom": 0.116, "dopants": {"In": {"effective_coordination_number": 4.59, "oxygen_bond_angstrom": 2.098, "share_of_its_oxygens_on_Si": 0.11, "share_of_its_oxygens_on_Hf": 0.56}, "Mo": {"effective_coordination_number": 4.26, "oxygen_bond_angstrom": 1.811, "share_of_its_oxygens_on_Si": 0.12, "share_of_its_oxygens_on_Hf": 0.38}}, "Si_O_Si_bridges": 46, "oxygens_on_one_Si": 4, "O_O_bonds": 0}, "structure_from_the_learned_potentials": {"cell_angstrom": [10.5, 10.5, 30.0], "elements": "Si O O O O O O Si O Si O O Si O Si Si O O O O O O O Si O Si Si Si O Si O O Si O Si O O O Si Si O O O O O O Si Si O O O O O O Si Si O O O O O Si Si O O O O Si O Si O Si Hf O O Hf O O Hf Hf Hf O O Hf O O Hf O O O O O O Hf Hf O O Hf O O O O O O O O Hf O O Hf O O Hf Hf O O Hf O O O O O O Hf O Hf O O O Hf O O O Hf Hf Hf Hf O O O O O Hf Hf O O O O O O O Mo O In O O In O Mo O O Mo O O O O Mo O O Mo O Mo O", "tags": "11101010101011101001100101010110001111101001011000011100110100110100000121111222111222112121221211121112111222122122121122212111121221212121222211111111111111111111111111111", "positions_angstrom": [[7.295, 3.98, 11.737], [2.445, 10.209, 11.084], [4.425, 9.154, 19.114], [4.388, 4.452, 5.915], [2.616, 7.498, 11.428], [7.135, 4.186, 5.848], [2.852, 7.42, 14.792], [8.097, 5.47, 6.223], [10.193, 0.895, 16.35], [2.338, 1.19, 5.659], [6.439, 1.446, 9.625], [5.652, 2.505, 7.292], [5.783, 7.444, 9.437], [7.186, 6.648, 9.58], [10.001, 4.99, 12.25], [0.326, 8.301, 8.284], [8.276, 8.242, 11.643], [5.387, 7.601, 7.892], [7.51, 8.94, 6.826], [4.717, 0.792, 11.492], [4.006, 5.712, 12.734], [2.685, 3.723, 7.627], [7.8, 0.941, 7.416], [1.871, 3.585, 10.899], [9.202, 10.196, 5.27], [6.225, 1.246, 11.206], [0.176, 9.542, 5.602], [3.523, 6.168, 11.263], [9.549, 5.746, 5.522], [3.266, 1.082, 10.875], [9.204, 5.34, 16.712], [5.148, 8.707, 5.63], [6.307, 1.23, 8.064], [0.181, 9.492, 7.216], [1.81, 8.757, 10.819], [6.479, 5.113, 12.526], [9.581, 8.112, 9.312], [4.691, 6.605, 10.247], [7.34, 5.187, 8.93], [5.132, 10.328, 5.887], [8.793, 3.948, 12.305], [1.743, 5.409, 5.687], [5.978, 4.854, 8.129], [2.788, 4.885, 10.57], [0.517, 6.892, 7.494], [3.38, 1.566, 9.312], [5.284, 5.266, 13.646], [0.481, 6.482, 5.92], [0.49, 7.967, 5.134], [2.345, 2.781, 5.201], [3.814, 0.568, 5.341], [6.127, 8.894, 10.074], [1.637, 8.577, 9.208], [0.784, 4.108, 11.946], [2.765, 4.144, 6.057], [6.256, 7.944, 6.562], [7.509, 4.15, 10.136], [9.844, 6.219, 11.23], [8.501, 5.274, 7.798], [2.639, 2.364, 11.648], [6.557, 0.323, 5.224], [7.849, 10.387, 6.155], [6.904, 9.035, 11.487], [0.344, 8.675, 11.513], [1.267, 0.123, 5.029], [1.238, 2.925, 9.522], [5.297, 0.058, 7.512], [2.272, 2.344, 8.372], [1.971, 1.234, 7.242], [5.749, 4.013, 6.738], [7.004, 6.656, 5.943], [9.62, 7.804, 10.911], [9.938, 2.284, 24.535], [6.901, 6.149, 19.276], [1.85, 4.173, 21.306], [3.139, 7.578, 19.573], [9.808, 7.382, 21.156], [3.54, 4.033, 24.962], [2.097, 7.532, 23.44], [4.688, 5.781, 24.528], [3.049, 0.304, 19.296], [10.439, 7.911, 17.066], [6.892, 9.082, 19.226], [9.936, 5.783, 24.544], [5.938, 5.782, 22.943], [5.98, 0.531, 24.91], [0.963, 2.335, 20.627], [4.617, 4.047, 20.748], [8.788, 7.534, 24.971], [0.669, 0.816, 13.661], [8.791, 0.54, 24.97], [9.625, 9.203, 19.405], [8.789, 4.032, 24.966], [4.686, 9.279, 24.534], [0.532, 9.093, 20.894], [0.687, 9.277, 22.959], [7.129, 3.957, 21.312], [9.789, 0.476, 18.419], [2.909, 7.757, 17.416], [0.731, 4.035, 24.908], [4.413, 0.297, 20.955], [7.959, 10.474, 17.457], [5.221, 8.61, 16.443], [3.215, 9.28, 23.146], [1.406, 6.376, 19.104], [2.816, 1.807, 15.131], [8.183, 2.491, 20.265], [8.467, 2.285, 23.146], [0.731, 0.533, 24.908], [7.353, 7.534, 23.437], [6.36, 2.143, 19.356], [3.539, 7.531, 24.961], [9.938, 9.283, 24.546], [5.776, 5.735, 20.774], [8.466, 9.286, 23.159], [3.212, 5.782, 23.145], [8.261, 7.573, 19.72], [0.694, 2.282, 22.953], [1.698, 0.462, 21.305], [7.054, 0.731, 21.345], [0.686, 5.786, 22.957], [3.218, 2.28, 23.152], [5.98, 4.038, 24.909], [5.3, 2.106, 20.986], [3.54, 0.53, 24.965], [5.722, 9.224, 20.849], [5.756, 6.598, 14.546], [9.528, 6.024, 19.051], [1.058, 5.428, 16.302], [7.354, 0.535, 23.442], [1.834, 9.166, 19.357], [8.465, 5.785, 23.156], [5.979, 7.528, 24.904], [0.345, 5.608, 20.815], [7.351, 4.035, 23.437], [5.914, 10.118, 17.636], [4.686, 2.282, 24.541], [1.894, 9.889, 15.798], [5.94, 2.288, 22.958], [1.199, 1.194, 18.785], [0.73, 7.534, 24.918], [5.94, 9.278, 22.952], [2.102, 4.031, 23.436], [2.103, 0.531, 23.438], [7.2, 0.089, 11.757], [0.612, 3.092, 15.331], [1.886, 7.52, 21.295], [3.975, 5.736, 19.214], [8.54, 3.428, 15.177], [4.378, 9.582, 14.437], [5.055, 4.014, 14.582], [3.22, 8.613, 15.908], [7.287, 9.183, 14.752], [8.076, 1.786, 16.403], [9.726, 1.142, 20.456], [8.854, 2.326, 18.334], [4.588, 2.493, 15.871], [4.122, 0.661, 17.644], [1.188, 1.089, 15.227], [3.269, 2.256, 20.023], [1.663, 3.849, 18.793], [5.806, 8.46, 14.408], [4.156, 3.537, 17.65], [9.89, 3.779, 20.663], [5.867, 8.393, 12.558], [10.098, 5.5, 13.826], [9.989, 4.455, 15.336], [4.625, 7.475, 21.004], [6.562, 2.583, 12.01], [0.234, 6.35, 17.625], [6.142, 1.234, 16.135], [3.368, 3.98, 19.136], [7.137, 7.6, 21.379]]}, "structure_after_r2SCAN": {"cell_angstrom": [10.5, 10.5, 30.0], "elements": "Si O O O O O O Si O Si O O Si O Si Si O O O O O O O Si O Si Si Si O Si O O Si O Si O O O Si Si O O O O O O Si Si O O O O O O Si Si O O O O O Si Si O O O O Si O Si O Si Hf O O Hf O O Hf Hf Hf O O Hf O O Hf O O O O O O Hf Hf O O Hf O O O O O O O O Hf O O Hf O O Hf Hf O O Hf O O O O O O Hf O Hf O O O Hf O O O Hf Hf Hf Hf O O O O O Hf Hf O O O O O O O Mo O In O O In O Mo O O Mo O O O O Mo O O Mo O Mo O", "tags": "11101010101011101001100101010110001111101001011000011100110100110100000121111222111222112121221211121112111222122122121122212111121221212121222211111111111111111111111111111", "positions_angstrom": [[7.244, 4.115, 11.795], [2.454, 10.271, 11.074], [4.186, 9.755, 19.09], [4.388, 4.452, 5.915], [2.563, 7.568, 11.416], [7.135, 4.186, 5.848], [2.589, 7.612, 14.854], [8.097, 5.47, 6.223], [10.026, 1.264, 16.36], [2.338, 1.19, 5.659], [6.449, 1.501, 9.616], [5.652, 2.505, 7.292], [5.758, 7.48, 9.451], [7.169, 6.695, 9.555], [10.008, 5.092, 12.292], [0.326, 8.301, 8.284], [8.235, 8.288, 11.635], [5.387, 7.601, 7.892], [7.51, 8.94, 6.826], [4.734, 0.884, 11.492], [3.916, 5.845, 12.766], [2.685, 3.723, 7.627], [7.8, 0.941, 7.416], [1.825, 3.622, 10.883], [9.202, 10.196, 5.27], [6.245, 1.338, 11.205], [0.176, 9.542, 5.602], [3.467, 6.238, 11.268], [9.549, 5.746, 5.522], [3.277, 1.144, 10.879], [9.086, 5.74, 16.698], [5.148, 8.707, 5.63], [6.307, 1.23, 8.064], [0.181, 9.492, 7.216], [1.783, 8.836, 10.808], [6.357, 5.207, 12.572], [9.574, 8.137, 9.306], [4.662, 6.64, 10.26], [7.332, 5.223, 8.933], [5.132, 10.328, 5.887], [8.712, 4.171, 12.418], [1.743, 5.409, 5.687], [5.978, 4.854, 8.129], [2.73, 4.945, 10.596], [0.517, 6.892, 7.494], [3.396, 1.599, 9.308], [5.18, 5.424, 13.702], [0.481, 6.482, 5.92], [0.49, 7.967, 5.134], [2.345, 2.781, 5.201], [3.814, 0.568, 5.341], [6.084, 8.924, 10.112], [1.628, 8.616, 9.2], [0.676, 4.097, 11.88], [2.765, 4.144, 6.057], [6.256, 7.944, 6.562], [7.497, 4.25, 10.192], [9.88, 6.316, 11.256], [8.501, 5.274, 7.798], [2.628, 2.425, 11.633], [6.557, 0.323, 5.224], [7.849, 10.387, 6.155], [6.874, 9.117, 11.517], [0.307, 8.802, 11.486], [1.267, 0.123, 5.029], [1.231, 2.933, 9.503], [5.297, 0.058, 7.512], [2.272, 2.344, 8.372], [1.971, 1.234, 7.242], [5.749, 4.013, 6.738], [7.004, 6.656, 5.943], [9.602, 7.883, 10.916], [9.622, 2.854, 24.551], [6.62, 6.706, 19.3], [1.548, 4.738, 21.327], [2.884, 8.166, 19.562], [9.534, 7.922, 21.154], [3.225, 4.603, 24.978], [1.782, 8.102, 23.456], [4.373, 6.351, 24.544], [2.782, 0.887, 19.291], [10.167, 8.402, 17.039], [6.639, 9.62, 19.224], [9.621, 6.353, 24.56], [5.622, 6.352, 22.959], [5.664, 1.101, 24.926], [0.658, 2.893, 20.646], [4.287, 4.634, 20.763], [8.473, 8.105, 24.987], [0.281, 1.42, 13.647], [8.476, 1.11, 24.986], [9.372, 9.758, 19.429], [8.474, 4.602, 24.982], [4.371, 9.849, 24.55], [0.272, 9.647, 20.912], [0.372, 9.847, 22.975], [6.799, 4.493, 21.316], [9.527, 1.007, 18.419], [2.686, 8.347, 17.394], [0.416, 4.605, 24.924], [4.12, 0.873, 20.952], [7.718, 10.946, 17.434], [5.018, 9.006, 16.429], [2.9, 9.85, 23.162], [1.135, 6.973, 19.123], [2.613, 2.105, 14.978], [7.885, 3.06, 20.235], [8.152, 2.855, 23.162], [0.416, 1.104, 24.924], [7.038, 8.104, 23.453], [6.046, 2.726, 19.353], [3.224, 8.102, 24.977], [9.623, 9.853, 24.562], [5.475, 6.313, 20.786], [8.151, 9.856, 23.175], [2.896, 6.352, 23.161], [7.994, 8.12, 19.731], [0.379, 2.852, 22.969], [1.404, 1.026, 21.313], [6.746, 1.29, 21.343], [0.37, 6.356, 22.973], [2.903, 2.851, 23.168], [5.665, 4.608, 24.925], [5.0, 2.702, 20.998], [3.225, 1.1, 24.981], [5.471, 9.831, 20.857], [5.64, 6.779, 14.587], [9.245, 6.556, 19.026], [0.941, 5.941, 16.378], [7.039, 1.105, 23.458], [1.586, 9.75, 19.366], [8.15, 6.355, 23.172], [5.664, 8.098, 24.92], [0.061, 6.159, 20.827], [7.036, 4.605, 23.453], [5.661, 10.565, 17.602], [4.371, 2.852, 24.557], [1.621, 10.191, 15.519], [5.625, 2.858, 22.974], [0.926, 1.765, 18.806], [0.415, 8.104, 24.934], [5.625, 9.848, 22.968], [1.787, 4.601, 23.452], [1.788, 1.101, 23.454], [7.219, 0.17, 11.736], [0.652, 3.455, 15.731], [1.618, 8.099, 21.304], [3.698, 6.314, 19.213], [8.621, 3.735, 15.182], [4.184, 9.698, 14.334], [4.943, 4.228, 14.695], [2.972, 8.964, 15.763], [7.186, 9.32, 14.87], [7.805, 2.25, 16.37], [9.423, 1.717, 20.445], [8.559, 2.835, 18.292], [4.241, 2.816, 16.029], [3.84, 1.204, 17.578], [0.952, 1.469, 15.176], [2.989, 2.835, 20.01], [1.33, 4.428, 18.842], [5.697, 8.628, 14.506], [3.801, 4.108, 17.656], [9.582, 4.347, 20.66], [5.845, 8.589, 12.647], [10.26, 5.635, 13.822], [10.034, 4.801, 15.458], [4.35, 8.078, 20.993], [6.577, 2.672, 12.014], [-0.015, 6.862, 17.637], [5.89, 1.614, 16.114], [3.048, 4.57, 19.156], [6.861, 8.181, 21.386]]}, "run_times": ["melt and quench of 2 cells with the learned potential PET-MAD, 64 runs (173 atoms): 3,303 to 6,552 s each on 4 vCPUs (AMD EPYC).", "r²SCAN relaxation, 128 runs (173 atoms): 122 to 1,024 s each on 16 vCPUs (AMD EPYC, Intel Xeon).", "HSE06 single point, 3 runs (173 atoms): 577 to 1,211 s each on 16 vCPUs (AMD EPYC, Intel Xeon)."]}